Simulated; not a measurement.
{"formula": "Ca(BF4)2", "space_group": "C2/m", "property": "refractive index and optical absorption", "method": {"name": "r²SCAN+rVV10 by independent particles, moved to HSE06's gap, without excitons, local fields, phonons or spin–orbit coupling", "program": "dft", "known_error": "In our tests on 54 crystals with direct gaps over 1.2 eV, it missed the refractive index measured below the gap by 3% on average, while Abbe numbers were about a quarter too high, and absorption near the edge was often only half the measured."}, "notes": ["The onsets rest on HSE06's gap, which is too narrow in such halides, and leave out excitons, which lower a real edge and so take back part of that error. In our tests on five, that gap lay from 1.5 eV under the measured edge of absorption to 0.3 above it.", "The remaining notes are on the crystal's structure and ground state.", "The gap of a halide in r²SCAN+rVV10 is typically 25 to 35% too narrow, by our tests."], "structure": {"cell": {"a": 9.242, "b": 4.888, "c": 5.656, "beta": 111.62}, "sites": [["Ca", "2a", 0, 0, 0], ["B", "4i", 0.203, 0, 0.6907], ["F", "4i", 0.161, 0, 0.4261], ["F", "4i", 0.3651, 0, 0.8086], ["F", "8j", 0.1395, 0.2281, 0.7676]], "relaxed_in": "r²SCAN+rVV10", "starting_structure": "a calculated one from the Alexandria database"}, "values": {"refractive_index_at_long_wavelengths": 1.4, "electronic_permittivity": 1.95, "refractive_index_at_589_nm": 1.4, "refractive_index_at_589_nm_by_polarisation": {"along b": 1.39, "at 37° from a": 1.4, "at 16° from c": 1.41}, "birefringence_at_long_wavelengths": 0.02, "birefringence_at_589_nm": 0.02, "abbe_number": 150, "onset_of_direct_absorption_at_1_per_μm_eV": 11.05, "onset_above_band_gap_eV": 0.12, "onset_of_direct_absorption_at_10_per_μm_eV": 11.33, "direct_absorption_at_589_nm_per_μm": 0, "efficiency_of_an_ideal_solar_cell_0.5_μm_thick_by_direct_absorption_percent": 0.0}, "measured": ["Measured on Ca(BF4)2 (Pbca): refractive index 1.36 (single crystal, at 589 nm, middle principal value).", "Measured on Ca(BF4)2 (Pbca): size of the birefringence 0.002 (single crystal, at 589 nm)."], "ground_state": {"method": "r²SCAN+rVV10", "program": "dft", "energy_above_hull_meV_per_atom": 53, "magnetic_order": "none"}, "notes_on_the_results": {"notes": ["Every transition is moved up by 1.69 eV, which makes the least direct gap 10.97 eV, as in HSE06. The band gap in HSE06 is 10.93 eV, and without phonons nothing is absorbed between the two.", "The transition across r²SCAN+rVV10's least direct gap, at Γ, is weak: its Kane energy 2|p|²/m is 0.37 eV, as a mean over polarisations. That is summed over the 2 transitions within about 0.03 eV of the lowest. The first transition at that point whose mean Kane energy is 1 eV or more lies 0.50 eV higher.", "Some polarisation reaches 1 per μm at 11.00 eV, and at 11.17 eV all of them do, a spread of 0.17 eV. The first polarisation lies along b and the last at 27° from c, 90° apart.", "Up to 18 eV, the mean ε₂, smoothed by 0.1 eV, has peaks of 1.4 at 12.2 eV, 1.2 at 13.2 eV, 1.1 at 15.9 eV and 1.1 at 16.5 eV.", "The remaining notes are on the crystal's structure and ground state.", "The crystal lies 53 meV per atom above another structure of this formula, in space group Pbca."]}, "run_times": {"this_property": ["HSE06 single point with band energies (11 atoms, 48 k-points, bands at 5 k-points): 17 s on 16 vCPUs (AMD EPYC).", "r²SCAN+rVV10 single point with independent-particle optics (11 atoms, 144 k-points, 72-point k-mesh for the optics, 77 bands, k·p interpolation between the k-points): 96 s on 4 vCPUs (Intel Xeon).", "r²SCAN+rVV10 single point with independent-particle optics (11 atoms, 144 k-points, 1 k-point for the optics, 31 empty bands): 27 s on 4 vCPUs (Intel Xeon).", "Together these used 13 vCPU-minutes."]}}